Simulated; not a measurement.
{"material": "monolayer h-BN on Mo(111)", "family": "monolayer boron nitride on conductors", "design": {"channel": "h-BN", "contact": "Mo", "face": "(111)"}, "system": "monolayer h-BN on Mo(111)", "channel": "h-BN", "contact": "Mo", "contact_structure": "bcc", "contact_face": "(111)", "method": "One unstrained sheet on a slab of the contact, relaxed in r²SCAN+rVV10 by our DFT code, with 0.1 eV of Gaussian smearing, from a structure that the learned potential PET-MAD had chosen and relaxed. The free sheet's HSE06 band edges, with spin–orbit shifts from r²SCAN in VASP, are placed by the electrostatic potential at the sheet's innermost atoms. The values are the cells' weighted mean.", "check_against_measurements": {"summary": "Against published spectra on nine clean conductors (graphite, and faces of Cu, Ni, Pt, Ir, Rh and Ru, such as those of Fernandez et al.), the hole barriers were all too low, by 0.49 eV on average. The change from one contact to another was 0.40 eV off (root mean square), against 0.93 for predicting no change, or 0.39 against 0.52 without Ni. Rh counts at the upper of its two bands, and Ru at an upper band that was read by eye from a figure of Brugger et al. (2008). With the value that they state, the change is 1.14 eV off, against 1.44. A tenth measured contact gave no result. The other properties, the metallic compounds and the layered conductors but graphite weren't compared. These figures are from single relaxations, with no second start close to the contact.", "properties": {"hole barrier": {"bar": "missed, with an error in a change of 1.14 eV if Ru counts at its source's own value, against a bar of 0.40 and 1.44 for predicting no change, though the least resolved change rests on the 0.40 eV that its upper band gives", "least_change_taken_as_resolved": "0.4 eV"}}}, "known_limit": "A grown sheet's large moiré, with its tightly and loosely bound regions, isn't represented. Free h-BN's calculated conduction edge lies at Γ and near the vacuum level, so it is probably a diffuse state outside the sheet, which a contact would move. It was shifted rigidly all the same. The barrier to the sheet's own band at K is about 0.5 eV higher. The relaxation finds one minimum, from a learned potential's choice, though the sheet may have both a close one and a distant one.", "limits": "This is an ideal, clean and static contact to an undoped sheet, unlike a metal that is evaporated straight onto one. The free sheet's edges are moved rigidly, which leaves out the contact's screening of the gap and the mixing of their states. Barriers read from transistors can be far lower. Only pure Fe, Co and Ni have spin, and no charge density wave is looked for. The sheet can shift one thin slab's work function by up to about 0.3 eV.", "definitions": "The electron barrier is the sheet's conduction edge less the Fermi level, and the hole barrier the Fermi level less its valence edge. The spacing is between the two facing planes of atoms. The work of separation parts the two without letting either relax.", "free_sheet": {"structure": "honeycomb", "lattice_A": [2.499, 2.499], "ionisation_energy_eV": 6.576, "electron_affinity_eV": 0.955}, "values": {"electron_barrier_eV": 1.918, "hole_barrier_eV": 3.703, "work_function_of_slab_underside_eV": 4.106, "vacuum_level_change_on_adding_sheet_eV": -1.057, "rigid_work_of_separation_J_per_m2": 0.427, "spacing_between_outer_planes_A": 3.06}, "cells": [{"contact_thickness": "9 planes", "contact_strains": [0.0135, 0.0135], "area_A2": 70.33, "weight": 0.5, "values": {"electron_barrier_eV": 1.987, "hole_barrier_eV": 3.634, "work_function_of_slab_underside_eV": 4.17, "vacuum_level_change_on_adding_sheet_eV": -1.054, "rigid_work_of_separation_J_per_m2": 0.424, "spacing_between_outer_planes_A": 3.079}, "largest_force_eV_per_A": 0.011, "structure_from_learned_potential": {"cell_A": [[-2.499, 8.658, 0.0], [-6.249, -6.494, 0.0], [0.0, 0.0, 23.354]], "symbols": ["B", "N", "B", "N", "B", "N", "B", "N", "B", "N", "B", "N", "B", "N", "B", "N", "B", "N", "B", "N", "B", "N", "B", "N", "B", "N", "Mo", "Mo", "Mo", "Mo", "Mo", "Mo", "Mo", "Mo", "Mo", "Mo", "Mo", "Mo", "Mo", "Mo", "Mo", "Mo", "Mo", "Mo", "Mo", "Mo", "Mo", "Mo", "Mo", "Mo", "Mo", "Mo", "Mo", "Mo", "Mo", "Mo", "Mo", "Mo", "Mo", "Mo", "Mo", "Mo"], "positions_A": [[-10.613, -2.535, 16.176], [-10.615, -1.079, 16.038], [-11.855, -0.333, 16.151], [-11.854, 1.091, 16.347], [-13.104, 1.795, 16.286], [-13.11, 3.251, 16.229], [-9.36, -0.357, 15.976], [-9.359, 1.091, 16.038], [-10.621, 1.817, 16.176], [-10.607, 3.262, 16.243], [-11.852, 3.984, 16.28], [-11.867, 5.418, 16.349], [-8.092, 1.791, 16.151], [-8.113, 3.236, 15.998], [-9.375, 3.966, 16.013], [-9.371, 5.425, 15.998], [-10.632, 6.129, 16.153], [-10.606, 7.577, 16.042], [-5.626, 1.809, 16.283], [-5.622, 3.248, 16.244], [-6.849, 3.964, 16.016], [-6.848, 5.421, 16.002], [-8.109, 6.153, 16.02], [-8.103, 7.572, 16.251], [-9.348, 8.306, 16.186], [-9.359, 9.736, 16.354], [-1.248, 4.335, 13.789], [-4.376, 1.08, 13.723], [-0.013, -0.006, 13.789], [-3.112, -3.256, 13.788], [-6.878, 0.385, 12.975], [-3.728, 3.597, 12.974], [-5.624, -3.968, 12.946], [-2.519, -0.736, 12.974], [-6.249, 2.886, 12.214], [-3.124, 6.133, 12.214], [-4.999, -1.443, 12.214], [-1.875, 1.804, 12.214], [-3.124, -3.247, 11.25], [0.0, 0.0, 11.25], [-4.374, 1.082, 11.25], [-1.25, 4.329, 11.25], [-2.499, -0.722, 10.371], [-5.624, -3.968, 10.371], [-3.749, 3.608, 10.371], [-6.873, 0.361, 10.371], [-1.875, 1.804, 9.434], [-4.999, -1.443, 9.434], [-3.124, 6.133, 9.434], [-6.249, 2.886, 9.434], [-1.25, 4.329, 8.449], [-4.374, 1.082, 8.449], [0.0, 0.0, 8.449], [-3.124, -3.247, 8.449], [-6.873, 0.361, 7.718], [-3.749, 3.608, 7.718], [-5.624, -3.968, 7.718], [-2.499, -0.722, 7.718], [-6.249, 2.886, 7.0], [-3.124, 6.133, 7.0], [-4.999, -1.443, 7.0], [-1.875, 1.804, 7.0]]}, "structure_after_dft": {"cell_A": [[-2.499, 8.658, 0.0], [-6.249, -6.494, 0.0], [0.0, 0.0, 23.354]], "symbols": ["B", "N", "B", "N", "B", "N", "B", "N", "B", "N", "B", "N", "B", "N", "B", "N", "B", "N", "B", "N", "B", "N", "B", "N", "B", "N", "Mo", "Mo", "Mo", "Mo", "Mo", "Mo", "Mo", "Mo", "Mo", "Mo", "Mo", "Mo", "Mo", "Mo", "Mo", "Mo", "Mo", "Mo", "Mo", "Mo", "Mo", "Mo", "Mo", "Mo", "Mo", "Mo", "Mo", "Mo", "Mo", "Mo", "Mo", "Mo", "Mo", "Mo", "Mo", "Mo"], "positions_A": [[-10.604, -2.515, 16.515], [-10.605, -1.069, 16.5], [-11.853, -0.342, 16.527], [-11.854, 1.098, 16.56], [-13.103, 1.809, 16.483], [-13.104, 3.26, 16.378], [-9.354, -0.348, 16.48], [-9.353, 1.096, 16.497], [-10.606, 1.819, 16.513], [-10.604, 3.261, 16.535], [-11.847, 3.985, 16.482], [-11.855, 5.423, 16.56], [-8.1, 1.814, 16.528], [-8.106, 3.258, 16.509], [-9.357, 3.982, 16.504], [-9.355, 5.427, 16.507], [-10.608, 6.144, 16.528], [-10.604, 7.588, 16.5], [-5.612, 1.821, 16.483], [-5.606, 3.26, 16.536], [-6.854, 3.979, 16.504], [-6.852, 5.425, 16.504], [-8.103, 6.149, 16.503], [-8.104, 7.588, 16.536], [-9.351, 8.312, 16.514], [-9.352, 9.753, 16.56], [-1.25, 4.332, 13.429], [-4.375, 1.081, 13.437], [-0.004, -0.0, 13.429], [-3.121, -3.25, 13.429], [-6.87, 0.363, 12.739], [-3.749, 3.604, 12.739], [-5.624, -3.968, 12.728], [-2.503, -0.72, 12.739], [-6.249, 2.886, 12.038], [-3.124, 6.133, 12.038], [-4.999, -1.443, 12.038], [-1.875, 1.804, 12.038], [-3.124, -3.247, 11.001], [0.0, 0.0, 11.001], [-4.374, 1.082, 11.001], [-1.25, 4.329, 11.001], [-2.499, -0.722, 10.117], [-5.624, -3.968, 10.117], [-3.749, 3.608, 10.117], [-6.873, 0.361, 10.117], [-1.875, 1.804, 9.222], [-4.999, -1.443, 9.222], [-3.124, 6.133, 9.222], [-6.249, 2.886, 9.222], [-1.25, 4.329, 8.194], [-4.374, 1.082, 8.194], [0.0, 0.0, 8.194], [-3.124, -3.247, 8.194], [-6.873, 0.361, 7.491], [-3.749, 3.608, 7.491], [-5.624, -3.968, 7.491], [-2.499, -0.722, 7.491], [-6.249, 2.886, 6.802], [-3.124, 6.133, 6.802], [-4.999, -1.443, 6.802], [-1.875, 1.804, 6.802]]}}, {"contact_thickness": "10 planes", "contact_strains": [0.0135, 0.0135], "area_A2": 70.33, "weight": 0.5, "values": {"electron_barrier_eV": 1.849, "hole_barrier_eV": 3.772, "work_function_of_slab_underside_eV": 4.043, "vacuum_level_change_on_adding_sheet_eV": -1.06, "rigid_work_of_separation_J_per_m2": 0.43, "spacing_between_outer_planes_A": 3.042}, "largest_force_eV_per_A": 0.03, "structure_from_learned_potential": {"cell_A": [[-2.499, 8.658, 0.0], [-6.249, -6.494, 0.0], [0.0, 0.0, 24.247]], "symbols": ["B", "N", "B", "N", "B", "N", "B", "N", "B", "N", "B", "N", "B", "N", "B", "N", "B", "N", "B", "N", "B", "N", "B", "N", "B", "N", "Mo", "Mo", "Mo", "Mo", "Mo", "Mo", "Mo", "Mo", "Mo", "Mo", "Mo", "Mo", "Mo", "Mo", "Mo", "Mo", "Mo", "Mo", "Mo", "Mo", "Mo", "Mo", "Mo", "Mo", "Mo", "Mo", "Mo", "Mo", "Mo", "Mo", "Mo", "Mo", "Mo", "Mo", "Mo", "Mo", "Mo", "Mo", "Mo", "Mo"], "positions_A": [[-10.607, -0.338, 17.183], [-10.621, 1.097, 17.247], [-11.867, 1.803, 17.078], [-11.869, 3.258, 16.936], [-13.109, 4.003, 17.043], [-13.108, 5.427, 17.236], [-9.387, 1.808, 17.047], [-9.361, 3.254, 16.933], [-10.615, 3.98, 16.876], [-10.613, 5.427, 16.933], [-11.874, 6.153, 17.072], [-11.861, 7.598, 17.138], [-8.104, 3.984, 17.075], [-8.115, 5.415, 17.242], [-9.348, 6.128, 17.044], [-9.368, 7.573, 16.889], [-10.629, 8.303, 16.91], [-10.625, 9.761, 16.891], [-5.61, 3.968, 17.181], [-5.616, 5.424, 17.139], [-6.879, 6.146, 17.18], [-6.876, 7.586, 17.137], [-8.104, 8.3, 16.91], [-8.102, 9.757, 16.892], [-9.363, 10.489, 16.91], [-9.358, 11.909, 17.138], [-1.27, 4.327, 14.654], [-4.363, 1.063, 14.652], [0.006, 0.011, 14.654], [-3.128, -3.251, 14.586], [-6.874, 0.362, 13.819], [-3.766, 3.595, 13.844], [-5.629, -3.947, 13.844], [-2.481, -0.729, 13.844], [-6.249, 2.886, 13.095], [-3.124, 6.133, 13.095], [-4.999, -1.443, 13.095], [-1.875, 1.804, 13.095], [-3.124, -3.247, 12.16], [0.0, 0.0, 12.16], [-4.374, 1.082, 12.16], [-1.25, 4.329, 12.16], [-2.499, -0.722, 11.244], [-5.624, -3.968, 11.244], [-3.749, 3.608, 11.244], [-6.873, 0.361, 11.244], [-1.875, 1.804, 10.33], [-4.999, -1.443, 10.33], [-3.124, 6.133, 10.33], [-6.249, 2.886, 10.33], [-1.25, 4.329, 9.417], [-4.374, 1.082, 9.417], [0.0, 0.0, 9.417], [-3.124, -3.247, 9.417], [-6.873, 0.361, 8.412], [-3.749, 3.608, 8.412], [-5.624, -3.968, 8.412], [-2.499, -0.722, 8.412], [-6.249, 2.886, 7.712], [-3.124, 6.133, 7.712], [-4.999, -1.443, 7.712], [-1.875, 1.804, 7.712], [-3.124, -3.247, 7.0], [0.0, 0.0, 7.0], [-4.374, 1.082, 7.0], [-1.25, 4.329, 7.0]]}, "structure_after_dft": {"cell_A": [[-2.499, 8.658, 0.0], [-6.249, -6.494, 0.0], [0.0, 0.0, 24.247]], "symbols": ["B", "N", "B", "N", "B", "N", "B", "N", "B", "N", "B", "N", "B", "N", "B", "N", "B", "N", "B", "N", "B", "N", "B", "N", "B", "N", "Mo", "Mo", "Mo", "Mo", "Mo", "Mo", "Mo", "Mo", "Mo", "Mo", "Mo", "Mo", "Mo", "Mo", "Mo", "Mo", "Mo", "Mo", "Mo", "Mo", "Mo", "Mo", "Mo", "Mo", "Mo", "Mo", "Mo", "Mo", "Mo", "Mo", "Mo", "Mo", "Mo", "Mo", "Mo", "Mo", "Mo", "Mo", "Mo", "Mo"], "positions_A": [[-10.61, -0.349, 17.362], [-10.619, 1.089, 17.437], [-11.868, 1.808, 17.397], [-11.868, 3.254, 17.386], [-13.115, 3.981, 17.405], [-13.116, 5.421, 17.437], [-9.372, 1.81, 17.406], [-9.367, 3.253, 17.386], [-10.617, 3.976, 17.367], [-10.616, 5.42, 17.384], [-11.869, 6.143, 17.397], [-11.866, 7.584, 17.418], [-8.114, 3.976, 17.397], [-8.115, 5.418, 17.437], [-9.363, 6.137, 17.406], [-9.369, 7.582, 17.385], [-10.62, 8.305, 17.384], [-10.618, 9.75, 17.384], [-5.618, 3.968, 17.362], [-5.618, 5.419, 17.258], [-6.875, 6.144, 17.362], [-6.869, 7.583, 17.418], [-8.116, 8.302, 17.384], [-8.115, 9.747, 17.383], [-9.365, 10.472, 17.383], [-9.366, 11.912, 17.418], [-1.255, 4.323, 14.345], [-4.366, 1.081, 14.345], [-0.004, 0.007, 14.345], [-3.124, -3.248, 14.357], [-6.873, 0.361, 13.632], [-3.754, 3.611, 13.642], [-5.619, -3.966, 13.642], [-2.499, -0.727, 13.642], [-6.249, 2.886, 12.954], [-3.124, 6.133, 12.954], [-4.999, -1.443, 12.954], [-1.875, 1.804, 12.954], [-3.124, -3.247, 11.91], [0.0, 0.0, 11.91], [-4.374, 1.082, 11.91], [-1.25, 4.329, 11.91], [-2.499, -0.722, 11.077], [-5.624, -3.968, 11.077], [-3.749, 3.608, 11.077], [-6.873, 0.361, 11.077], [-1.875, 1.804, 10.069], [-4.999, -1.443, 10.069], [-3.124, 6.133, 10.069], [-6.249, 2.886, 10.069], [-1.25, 4.329, 9.227], [-4.374, 1.082, 9.227], [0.0, 0.0, 9.227], [-3.124, -3.247, 9.227], [-6.873, 0.361, 8.185], [-3.749, 3.608, 8.185], [-5.624, -3.968, 8.185], [-2.499, -0.722, 8.185], [-6.249, 2.886, 7.503], [-3.124, 6.133, 7.503], [-4.999, -1.443, 7.503], [-1.875, 1.804, 7.503], [-3.124, -3.247, 6.799], [0.0, 0.0, 6.799], [-4.374, 1.082, 6.799], [-1.25, 4.329, 6.799]]}}], "run_times": ["starting structure from the learned potential PET-MAD, 2 runs (62 to 66 atoms): 69 to 107 s each on 16 vCPUs (AMD EPYC).", "r²SCAN+rVV10 relaxation in our DFT code, 2 runs (62 to 66 atoms): 358 to 864 s each on 16 vCPUs (AMD EPYC, Intel Xeon).", "r²SCAN+rVV10 single point in our DFT code, 2 runs (62 to 66 atoms): 107 to 138 s each on 16 vCPUs (AMD EPYC, Intel Xeon).", "r²SCAN+rVV10 single points on the whole and its two parts in our DFT code, 2 runs (62 to 66 atoms): 73 to 83 s each on 16 vCPUs (AMD EPYC)."]}